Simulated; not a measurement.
{"formula": "CeTe3", "space_group": "Cmcm", "property": "band gap", "method": {"name": "HSE06, without phonons or spin–orbit coupling", "program": "dft", "known_error": "In our tests HSE06 left no gap in two magnets that are measured to have one of about 1 eV or more."}, "notes": ["The calculation keeps the crystal's symmetry, so it could miss a gap that needs orbitals or charges to order, or atoms to pair.", "The remaining notes are on the crystal's structure and ground state.", "r²SCAN leaves the 4f electron of trivalent Ce at the Fermi level, which can make an insulator a metal. A partly filled 4f shell has several states in r²SCAN, and a calculation can end in one that is up to 0.1 eV per atom above the lowest.", "r²SCAN+rVV10 can give a metal moments that are too large, or that the real one lacks, and can choose the wrong order."], "caution": "Some of these results are doubtful; see the notes after them.", "values": {"band_gap_eV": 0.0}, "structure": {"cell": {"a": 4.421, "b": 25.991, "c": 4.361}, "sites": [["Ce", "4c", 0, 0.1688, 0.25], ["Te", "4c", 0, 0.2957, 0.25], ["Te", "4c", 0, 0.5719, 0.25], ["Te", "4c", 0, 0.9285, 0.25]], "relaxed_in": "r²SCAN+rVV10", "starting_structure": "a calculated one from the Materials Project"}, "ground_state": {"method": "r²SCAN+rVV10", "program": "dft", "energy_above_hull_meV_per_atom": 23, "band_gap_eV": 0.0, "band_gap_with_spin_orbit_eV": 0.0, "magnetic_order": "ferromagnetic", "kind_of_order_is_decided_in_this_method": false}, "notes_on_the_results": {"notes": ["Neither spin has a gap at the Fermi level in HSE06.", "HSE06's state is the lower of two that were found with the d or f orbitals filled differently, by 31 meV per atom.", "The remaining notes are on the crystal's structure and ground state.", "The crystal lies 23 meV per atom above another structure of this formula, one from the Materials Project in space group Cmcm, which starts out like this one and relaxes to a lower minimum.", "The magnetic order is undecided, since the lowest states are too close to rank with confidence.", "The magnetic order is in doubt, since the runs that ranked the orders may have filled the orbitals differently.", "An earlier run with moments ended about 25 meV per atom below the ground state that is given, in a state of the electrons that the final runs didn't find again. So the crystal's energy is probably too high by about that, and the differences between its magnetic orders are in doubt."]}, "run_times": {"this_property": ["HSE06 single point with band energies, 2 runs (8 atoms, 72 k-points, bands at 13 k-points, spin-polarised): 10 to 15 min each on 16 vCPUs (AMD EPYC).", "PBEsol+U single point, 2 runs (8 atoms, 20 k-points, spin-polarised): 27 to 32 s each on 4 vCPUs (Intel Xeon).", "PBEsol+U search for the lowest filling of the orbitals (8 atoms, 20 k-points, spin-polarised, light settings): 59 s on 4 vCPUs (Intel Xeon).", "Together these used 6.9 vCPU-hours."]}}